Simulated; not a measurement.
{"formula": "HfSn2", "space_group": "P6_222", "property": "electric field gradients and quadrupole couplings", "method": {"name": "r²SCAN", "program": "dft", "known_error": "In our tests on 74 crystals, 83 quadrupole couplings of various elements lay typically 10% from the measured ones, and within 25% four times in five, though small ones can be far off."}, "notes": ["The gradients are for atoms at rest. Vzz is the tensor's principal value of largest size. A coupling is the size of eQVzz/h, for the isotope's tabulated quadrupole moment Q (Stone, IAEA, INDC(NDS)-0833, 2021).", "Spin–orbit coupling is left out, which can move the gradients at and beside Hf and Sn. In our tests it moved some heavy elements' by next to nothing, and Bi's in Bi₂Se₃ by over half."], "caution": "Some of these results are doubtful; see the notes after them.", "structure": {"cell": {"a": 5.505, "c": 7.637}, "sites": [["Hf", "3c", 0.5, 0, 0], ["Sn", "6i", 0.1673, 0.3346, 0]], "relaxed_in": "r²SCAN", "starting_structure": "a calculated one from the Materials Project"}, "values": {"sites": {"Hf": {"Vzz_1e21_V_per_m2": -1.68, "asymmetry": 0.23, "Vzz_axis": "along c", "isotope": "177Hf", "quadrupole_coupling_size_MHz": 137, "highest_NQR_line_MHz": 29.2}, "Sn": {"Vzz_1e21_V_per_m2": -12.4, "asymmetry": 0.64}}}, "ground_state": {"method": "r²SCAN", "program": "dft", "energy_above_hull_meV_per_atom": 0, "magnetic_order": "none"}, "notes_on_the_results": {"notes": ["At Sn, a coarser mesh of k-points may change the gradient by up to a quarter, or by 0.04 × 10²¹ V/m² where it is small."]}, "run_times": {"this_property": ["r²SCAN single point with electric field gradients (9 atoms, 2,475 k-points): 25 s on 16 vCPUs (AMD EPYC).", "r²SCAN single point with electric field gradients (9 atoms, 1,296 k-points): 41 s on 4 vCPUs (AMD EPYC).", "Together these used 9.4 vCPU-minutes."]}}